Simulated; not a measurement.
{"property": "capture of carriers at a defect's level", "host": "wurtzite AlN", "formula": "AlN", "space_group": "P6_3mc", "defect": "Sc on a site of Al next to an interstitial H", "symbol": "Sc_Al–H_i", "level": "(0/-1)", "series": ["Capture at the levels of Sc_Al–H_i in wurtzite AlN", "Capture at the (0/-1) level of Sc_Al in wurtzite AlN, alone and with a neighbouring defect", "Capture at the (0/-1) level of H_i in wurtzite AlN, alone and with a neighbouring defect"], "method": "Every value is calculated by DFT, and not measured, in our plane-wave PAW DFT code. Each is under its method's name: the screened hybrid HSE06; DD-r²SCAN, which is r²SCAN with a share of 1/ε∞ = 0.236 of unscreened exact exchange; the middle-range hybrid HISS; or plain r²SCAN, whose gap is too narrow. The cell has 160 sites, on r²SCAN's lattice, with one mean-value k-point and smooth cutoffs centred on 480 eV (HSE06 and HISS) and 510 eV (DD-r²SCAN and r²SCAN). Each charge's start came from a search of many sites, shapes and spins in r²SCAN and HSE06, on an earlier build. HSE06 relaxed those starts. To find two states that a downhill path joins, one charge's structure is then given the other charge and relaxed. Each method relaxed both states at those spins, and followed each along the line through the minima, with closed shells kept unpolarised. Lower electronic states were searched for at both minima's structures, and not at the other points. The points take a looser SCF tolerance than the default, which moved a test's energy by under 0.2 meV. Where the carrier leaves its orbital on the defect, the difference of the two curves is extended as a straight line. Levels have Kumagai and Oba's correction (Phys. Rev. B 89, 195205), and count from that method's own band edges. The ions beyond the cell are added, as a second vibration that a point charge displaces, to the relaxation energies, Huang–Rhys factors, light, barriers and cross-sections. Cross-sections follow Alkauskas, Yan and Van de Walle (Phys. Rev. B 90, 075202), on each method's anharmonic curves. All take HSE06's electron–phonon coupling with the bands within 26 meV of the edge, uncorrected for the cell's charge, and a point charge's Sommerfeld factor at HSE06's harmonic mean mass. That analysis is by our own code. There is no spin–orbit coupling, dispersion term, vibrational entropy or narrowing of the gap by vibrations.", "lab_check": {"result": "This kind missed most of the marks that were set before it was compared with measurements. Only its levels passed. The figures are HSE06's, mostly for Si, Ge and GaN, and no gate oxide or silicon nitride was checked.", "levels": "Passed in HSE06 and DD-r²SCAN, and missed in the other two. 55 of 57 were found, and missed by 0.13 eV on average (10% of the gap), and by up to 0.67. DD-r²SCAN's missed by 0.13, HISS's by 0.18 and r²SCAN's by 0.28. Differences within a host missed by 0.14 eV, which is 90% of their mean size, though those over 0.2 eV had the right sign in 93% of pairs. The only three in oxides (Ga₂O₃ and ZnO) were all about 0.4 eV too shallow (34 to 71% of their depth). HSE06's gaps of GaN and AlN are 8% too narrow, and the other hybrids' 5 to 16% too wide. Oxides' gaps may be further off.", "relaxation_energies": "Missed. 20 were too large by 0.17 eV on average (53% of the measured mean), as an offset and not a factor, and the other hybrids' were larger still. In GaN about 0.07 eV of that comes from how the measured ones are defined. Changes within a host were good to 28%, and those over 0.1 eV had the right sign in 96% of pairs. Ten phonon energies were 37% too low, largely as they leave out the ions beyond the cell.", "light": "Missed. All 16 energies were too low, by 0.45 eV on average (17%; DD-r²SCAN's missed by 12% and HISS's by 11%) and by up to 1.3 in ZnO, though changes over 0.2 eV within a host all had the right sign. Ten widths in GaN were within 11% on average, but their order was unreliable.", "cross_sections": "Missed badly. 30 of 44 got a value. The 16 that release under three times their relaxation energy were off by a median factor of 10, and by up to 10⁵. The other 14 were off by a median factor of about 6,000, and by up to 10¹⁰ or more, nearly all too low, as were all 7 at attractive centres.", "barriers": "Missed. The cross-sections' own had a value for only 11, which missed by 0.02 eV on average, or as much as their size. Of the 16 classical barriers on the curves, 8 were under 0.1 eV, and the rest were 0.12 to 2.3 eV. So a high barrier or a small cross-section here doesn't show that the real capture is slow."}, "known_error": "A random sample, of 69 levels of 25 defects, was repeated in HSE06 in a cell about twice as large, at one k-point. In gaps over 2 eV the levels moved by 0.3% of the gap on average, the relaxation energies by 1.5% of their mean and the barriers by 5% of theirs. In narrower gaps those were 1.3%, 7% and 27%, the last mostly in a few cases. Cross-sections typically moved under twofold, but at worst by over 10⁵ (in Ge). By the later, fuller set of those repeats, about one in nine distances between the minima, and one in seven Huang–Rhys factors, moved by 10% or more. Searching 26 crossings in all coordinates changed their barriers by about 20% of their mean, and lowered 5 by over 0.1 eV. In a small cell, VASP's HSE06 repeated 172 sums of the two relaxation energies to 0.3% of their mean in the wider gaps, and to 0.5% in the narrower. In one more it ended in another electronic state, and was 55% higher. A barrier that rests on an extended curve is rough. Searching 61 defects again, with three times the random moves, found a lower state at 7 of their 183 stable charges (4%).", "definitions": "Q is the mass-weighted distance along the straight line from the higher charge's minimum (x = 0) to the lower's (x = 1). A charge's relaxation energy is its energy at the other's structure above its own minimum. Its phonon energy is from the cell's curvature along Q about that minimum, and its Huang–Rhys factor counts the phonons in its relaxation. A barrier on the curves is the least classical energy at which the two states meet, with the carrier at its band's edge. Tunnelling or a crossing off the line can make a real activation energy far lower, and a repulsive centre's field adds to it. Marcus's is (released − λ)²/4λ, for the mean relaxation energy λ, where the two are within twofold. A capture is inverted if it releases more than the final charge's relaxation energy. Light's energies are vertical ones, between the level and that band's edge. They're given where they lie in the gap and both charges keep the carrier on the defect, and don't show that it glows. A width is at half height, for a Gaussian. It takes one vibration along the line for all those in the cell, and so is narrower than they would give wherever soft and stiff ones both take part. A cross-section is for direct capture by many phonons alone, into one final structure, and is the coefficient over √(3kT/m), with the density-of-states mass. It leaves out capture through excited or hydrogen-like states, other vibrations, Auger capture and light, so a real one can be far larger. The carrier is taken to be in its band, though many oxides trap holes by themselves. A host's atom between the sites, with an empty site beside it, has sometimes just swung aside by about 1 Å, with its bonds whole. A small v is a vacancy.", "notes_with_values_in_HSE06_unless_they_name_another_method": ["Some of these results are doubtful; see the notes after them."], "band_gap_eV": {"HSE06": 5.59, "DD-r²SCAN": 6.65, "HISS": 6.62, "r²SCAN": 4.91}, "level_above_valence_band_eV": {"HSE06": 2.06, "DD-r²SCAN": 2.54, "HISS": 2.42, "r²SCAN": 1.57}, "distance_between_the_minima_u½Å": {"HSE06": 1.43, "DD-r²SCAN": 1.47, "HISS": 1.49, "r²SCAN": 1.38}, "longest_move_of_an_atom_Å": {"HSE06": 0.27, "DD-r²SCAN": 0.27, "HISS": 0.29, "r²SCAN": 0.22}, "part_of_each_relaxation_energy_from_ions_beyond_the_cell_eV": 0.2, "states": [{"charge": 0, "net_spin_μB": 1, "structure_in_HSE06": "One H lies between the sites, with 2 Al at 2.01 Å, 1 Sc at 2.02 Å and 4 N at 2.09 to 2.34 Å. One Sc lies on a 4-fold site of Al, with 1 H at 2.02 Å and 4 N at 2.04 to 2.10 Å. Those two atoms are 2.02 Å apart.", "relaxation_energy_eV": {"HSE06": 1.03, "DD-r²SCAN": 1.12, "HISS": 1.2, "r²SCAN": 0.89}, "phonon_energy_meV": {"HSE06": 60, "DD-r²SCAN": 61, "HISS": 63, "r²SCAN": 56}, "Huang_Rhys_factor": {"HSE06": 16.0, "DD-r²SCAN": 17.0, "HISS": 18.0, "r²SCAN": 14.0}}, {"charge": -1, "net_spin_μB": 0, "structure_in_HSE06": "One H lies between the sites, with 2 Al at 1.78 Å and 1 Sc at 1.83 Å. One Sc lies on a 4-fold site of Al, with 1 H at 1.83 Å and 4 N at 2.06 to 2.11 Å. Those two atoms are 1.83 Å apart.", "relaxation_energy_eV": {"HSE06": 1.31, "DD-r²SCAN": 1.42, "HISS": 1.49, "r²SCAN": 1.17}, "phonon_energy_meV": {"HSE06": 69, "DD-r²SCAN": 70, "HISS": 72, "r²SCAN": 67}, "Huang_Rhys_factor": {"HSE06": 18.0, "DD-r²SCAN": 19.0, "HISS": 20.0, "r²SCAN": 16.0}}], "electron_capture": {"reaction": "Sc_Al–H_i(0) + e⁻ → Sc_Al–H_i(-1)", "centre": "neutral", "energy_released_eV": {"HSE06": 3.53, "DD-r²SCAN": 4.11, "HISS": 4.19, "r²SCAN": 3.34}, "Marcus's_barrier_eV": {"HSE06": 1.18, "DD-r²SCAN": 1.6, "HISS": 1.51, "r²SCAN": 1.29}, "emitted_light_eV": {"HSE06": 2.22, "DD-r²SCAN": 2.7, "HISS": 2.7, "r²SCAN": 2.17}, "its_width_at_0_K_eV": {"HSE06": 0.75, "DD-r²SCAN": 0.78, "HISS": 0.8, "r²SCAN": 0.71}, "absorbed_light_that_frees_the_carrier_eV": {"HSE06": 4.56, "DD-r²SCAN": 5.23, "HISS": 5.39, "r²SCAN": 4.22}, "direct_multiphonon_cross_section_at_300_K_cm²": {"HSE06": 1.7e-21, "DD-r²SCAN": 1e-23, "HISS": 1.8e-23, "r²SCAN": 1.3e-21}, "its_range_among_the_hybrids_in_decades": 2.2, "in_HSE06": {"coupling_eV_per_u½Å": 0.053, "coupling_taken_at": "Sc_Al–H_i(-1)", "Sommerfeld_factor_at_300_K": 1.0, "coefficient_at_300_K_cm³_per_s": 3.7e-14, "cross_section_cm²": {"150 K": 6.8e-22, "450 K": 9e-21}, "its_activation_energy_near_300_K_eV": 0.08}}, "hole_capture": {"reaction": "Sc_Al–H_i(-1) + h⁺ → Sc_Al–H_i(0)", "centre": "attractive", "energy_released_eV": {"HSE06": 2.06, "DD-r²SCAN": 2.54, "HISS": 2.42, "r²SCAN": 1.57}, "Marcus's_barrier_eV": {"HSE06": 0.17, "DD-r²SCAN": 0.32, "HISS": 0.22, "r²SCAN": 0.07}, "emitted_light_eV": {"HSE06": 1.03, "DD-r²SCAN": 1.42, "HISS": 1.22, "r²SCAN": 0.68}, "its_width_at_0_K_eV": {"HSE06": 0.58, "DD-r²SCAN": 0.6, "HISS": 0.62, "r²SCAN": 0.53}, "absorbed_light_that_frees_the_carrier_eV": {"HSE06": 3.38, "DD-r²SCAN": 3.95, "HISS": 3.92, "r²SCAN": 2.74}, "doubts_on_the_cross_section": "An attractive centre often captures much faster through its hydrogen-like states.", "direct_multiphonon_cross_section_at_300_K_cm²": {"HSE06": 1.2e-17, "DD-r²SCAN": 1.5e-19, "HISS": 2.8e-18, "r²SCAN": 2.2e-16}, "its_range_among_the_hybrids_in_decades": 1.9, "in_HSE06": {"coupling_eV_per_u½Å": 0.0082, "coupling_taken_at": "Sc_Al–H_i(0)", "Sommerfeld_factor_at_300_K": 16.0, "coefficient_at_300_K_cm³_per_s": 1.1e-10, "cross_section_cm²": {"150 K": 1.8e-17, "450 K": 1.3e-17}, "its_activation_energy_near_300_K_eV": 0.0}}, "agreement_between_methods": {"the_level_lies": {"in the gap's lower half": "HSE06, DD-r²SCAN, HISS and r²SCAN"}, "the_lower_barrier_on_the_curves_is": {"the hole's": "HSE06, DD-r²SCAN, HISS and r²SCAN"}, "the_electron's_capture_is": {"inverted": "HSE06, DD-r²SCAN, HISS and r²SCAN"}, "the_hole's_capture_is": {"inverted": "HSE06, DD-r²SCAN, HISS and r²SCAN"}, "range_of_λ_among_the_hybrids_as_percent_of_its_mean": 14}, "atoms_in_HSE06": {"orbital_that_takes_the_carrier": "By Löwdin's projections at x = 0.5 and one k-point, which can make like atoms differ, it has 38% on H1 (mostly s), 8% on Sc1 (mostly d), 8% on N7 (mostly p), 5% on N4 (mostly p) and 5% on N5 (mostly p), and 1% on the half of the atoms that is furthest from the defect.", "bonds_and_near_distances_that_change_most_Å_from_0_to_-1": ["Al1–H1 2.012 → 1.781", "Al2–H1 2.013 → 1.784", "H1–Sc1 2.023 → 1.828", "N8–Al1 1.883 → 1.964", "Al2–N9 1.886 → 1.966", "N2–Sc1 2.046 → 2.114"], "columns": "atom | place at x = 0, in Å from the defect's middle | move to x = 1, in Å | moments at x = 0 and 1, in μB | Bader charges likewise", "nearest_atoms": ["H1 | 0.77 0.45 0.47 | 0.01 0.00 -0.27 | 0.31 0.00 | -0.20 -0.76", "Sc1 | -0.77 -0.45 -0.47 | 0.07 0.04 0.03 | 0.08 0.00 | 1.92 1.91", "Al1 | 2.35 -0.45 -0.40 | -0.10 0.06 0.04 | 0.05 0.00 | 2.48 2.49", "Al2 | 0.79 2.26 -0.40 | 0.00 -0.12 0.04 | 0.05 0.00 | 2.49 2.49", "N1 | 0.91 -1.45 -1.05 | 0.00 -0.05 -0.04 | 0.04 0.00 | -2.32 -2.34", "N2 | -2.48 -1.43 -1.03 | 0.01 0.01 0.01 | 0.01 0.00 | -2.34 -2.38", "N3 | -0.80 1.52 -1.05 | -0.04 0.02 -0.04 | 0.04 0.00 | -2.32 -2.34", "N4 | 0.78 2.25 1.53 | 0.00 0.02 0.04 | 0.07 0.00 | -2.44 -2.47", "N5 | 2.34 -0.46 1.53 | 0.02 -0.01 0.04 | 0.07 0.00 | -2.44 -2.47", "N6 | -0.79 -0.46 1.63 | -0.02 -0.01 0.04 | 0.07 0.00 | -2.31 -2.35", "N7 | 2.35 1.35 -1.00 | 0.06 0.04 -0.05 | 0.05 0.00 | -2.45 -2.47", "Al3 | 2.34 1.35 2.11 | -0.01 -0.01 0.00 | 0.01 0.00 | 2.48 2.48", "Al4 | -0.79 1.36 2.13 | 0.02 -0.01 0.00 | 0.01 0.00 | 2.48 2.48", "Al5 | 0.78 -1.36 2.13 | 0.00 0.02 0.00 | 0.01 0.00 | 2.48 2.48", "N8 | 3.90 -1.35 -0.98 | -0.04 0.02 0.02 | 0.00 0.00 | -2.48 -2.48", "N9 | 0.79 4.06 -0.98 | 0.00 -0.05 0.02 | 0.00 0.00 | -2.48 -2.48"]}, "curves_in_HSE06": {"columns": "x | Q in u½Å | the cell's energy in eV above its own minimum, of Sc_Al–H_i(0) | of Sc_Al–H_i(-1). Brackets mark a point that the curve leaves out, as one charge's electrons are changing their state there or before it, and a dash one that wasn't obtained.", "points": ["-1.70 | -2.44 | 2.587 | 6.832", "-1.24 | -1.79 | 1.396 | 5.010", "-0.82 | -1.17 | 0.601 | 3.433", "-0.40 | -0.58 | 0.144 | 2.119", "0.00 | 0.00 | 0.000 | 1.113", "0.25 | 0.36 | 0.055 | 0.637", "0.50 | 0.72 | 0.216 | 0.287", "0.75 | 1.08 | 0.478 | 0.073", "1.00 | 1.43 | 0.834 | 0.000", "1.35 | 1.93 | 1.469 | 0.145", "1.71 | 2.45 | 2.275 | 0.604", "2.07 | 2.97 | (3.245) | 1.402", "2.45 | 3.52 | – | 2.598"]}, "host_crystal": {"primitive_cell_Å": ["3.1071 0.0000 0.0000", "-1.5536 2.6908 0.0000", "0.0000 0.0000 4.9789"], "supercell_matrix": [[-4, 0, 0], [1, -2, 2], [2, 5, 0]], "nearest_image_Å": 12.4, "means_over_directions_in_r²SCAN": {"optical_permittivity": 4.24, "static_permittivity": 8.23, "mean_longitudinal_optical_phonon_meV": 113}, "masses_of_one_band_and_valley_in_HSE06": {"electron": {"density_of_states": 0.3, "harmonic_mean": 0.3}, "hole": {"density_of_states": 1.6, "harmonic_mean": 0.64}}}, "notes_on_the_results": {"notes_with_values_in_HSE06_unless_they_name_another_method": ["Sc_Al–H_i(0) is never the lowest charge (a negative U), by at least 1.14 eV: +1 and -1 are equal at 3.20 eV from the valence band's edge."]}, "run_times": ["HSE06 relaxation and search for lower electronic states in our DFT code, 3 runs (161 atoms): 15 to 21 s each on one H100.", "HSE06 in our DFT code: both charges' relaxations, the points of both curves, and the searches for lower electronic states (161 atoms): 108 s on one H100.", "HSE06 relaxation of the perfect supercell, and band edges in the primitive cell, in our DFT code (160 atoms): 16 s on one H200.", "HSE06 electron–phonon couplings with the band edges in our DFT code (161 atoms): 101 s on one H100.", "DD-r²SCAN in our DFT code: both charges' relaxations, the points of both curves, and the searches for lower electronic states (161 atoms): 161 s on one H100.", "DD-r²SCAN relaxation of the perfect supercell, and band edges in the primitive cell, in our DFT code (160 atoms): 17 s on one H200.", "HISS in our DFT code: both charges' relaxations, the points of both curves, and the searches for lower electronic states (161 atoms): 228 s on one H100.", "HISS relaxation of the perfect supercell, and band edges in the primitive cell, in our DFT code (160 atoms): 34 s on one H200.", "r²SCAN in our DFT code: both charges' relaxations, the points of both curves, and the searches for lower electronic states (161 atoms): 380 s on 32 vCPUs (Intel Xeon 6975P-C).", "r²SCAN relaxation of the perfect supercell, and band edges in the primitive cell, in our DFT code (160 atoms): 12 s on one H200."]}